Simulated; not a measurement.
{"formula": "Y12Co6Ni", "space_group": "Im-3", "property": "magnetic moments under pressure", "method": {"name": "r²SCAN, from cells of slightly less and more volume with the shape and atoms relaxed, at 0 K", "program": "dft", "known_error": "In our tests of r²SCAN on three strongly magnetic metals, the net moment's fall with pressure was within 12% of the measured one in two of them, but three times too small in YFe₂, and in 29 crystals whose d ln m/d ln V was 1 or more, another meta-GGA found no magnetic order in half, and typically differed by a factor of two in the rest."}, "notes": ["The remaining notes are on the crystal's structure and ground state.", "r²SCAN puts the magnetic metals Cr, Fe and Co too low in energy beside many of their compounds, so one that has been made can seem unstable, most of all where that element is among its competing phases.", "r²SCAN can give a metal moments that are too large, or that the real one lacks, and can choose the wrong order."], "caution": "Some of these results are doubtful; see the notes after them.", "structure": {"cell": {"a": 9.629}, "sites": [["Y", "24g", 0, 0.1903, 0.2984], ["Co", "12e", 0.1124, 0, 0.5], ["Ni", "2a", 0, 0, 0]], "relaxed_in": "r²SCAN", "starting_structure": "a calculated one from the Alexandria database"}, "values": {"log_moment_slope_with_log_volume": 3.9, "hydrostatic_bulk_modulus_GPa": 48.3}, "ground_state": {"method": "r²SCAN", "program": "dft", "energy_above_hull_meV_per_atom": 94, "magnetic_order": "ferrimagnetic"}, "notes_on_the_results": {"notes": ["With 2% less and more volume (steps of 0.02 in ln V), and the shape and atoms relaxed, in the same magnetic order, the pressure changes by +1.01 and −0.92 GPa, which is a bulk modulus of 48.3 GPa.", "The integral of the spin density's size, which is 0.66 μB per atom, changes by −8.09% when squeezed and by +7.51% when stretched, so d ln m/d ln V is 3.90. The net moment changes by +0.056 and −0.079 μB per formula unit.", "Its elastic constants give a hydrostatic bulk modulus of 51.1 GPa instead, so the modulus and any slopes are rough."]}, "run_times": {"this_property": ["r²SCAN relaxation in a fixed cell, 3 runs (19 atoms, 6×6×6 k-mesh, spin-polarised): from 47 s to 2.4 min (both of those: 3 steps) on 16 vCPUs (Intel Xeon), summing to 4.3 min."]}}